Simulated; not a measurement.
{"formula": "CuZn2WO6", "space_group": "P2_1/c", "property": "Bader charges", "method": {"name": "r²SCAN+U (U = 3 eV on Cu and 3 eV on W), with Bader's analysis of the density", "program": "our DFT code", "known_error": "In our tests on over 100 crystals, our DFT code's and VASP's mean charges of an element differed by 0.01 e in the median, and by about 0.3 e at most, in perchlorates, where our DFT code's match a calculation with all the electrons."}, "notes": ["A Bader charge is not an oxidation state: in a salt it's usually smaller, and in an alloy it also counts how the atoms share the space.", "Our own script averages the atoms' charges, and gives any maximum of the density on a bond between two like atoms of a non-metal or metalloid to those atoms.", "The values leave out spin–orbit coupling.", "The remaining notes are on the crystal's structure and ground state.", "In our tests on ten oxides and oxychlorides of divalent Cu, the gap in r²SCAN with a U missed measured ones by 0.4 eV on average, and was from 1.0 too narrow to 0.4 too wide.", "r²SCAN+U can choose the wrong magnetic order, or give one to a crystal that really has none."], "structure": {"cell": {"a": 4.993, "b": 5.082, "c": 9.76, "beta": 121.46}, "sites": [["Cu", "2a", 0, 0, 0], ["Zn", "4e", 0.2287, 0.0267, 0.7352], ["W", "2d", 0.5, 0, 0.5], ["O", "4e", 0.2226, 0.699, 0.3989], ["O", "4e", 0.1345, 0.187, 0.4545], ["O", "4e", 0.4319, 0.115, 0.2964]], "relaxed_in": "r²SCAN+U (U = 3 eV on Cu and 3 eV on W)", "starting_structure": "a calculated one from the Alexandria database"}, "values": {"mean_charges_e": {"Cu": 1.27, "Zn": 1.39, "W": 3.22, "O": -1.21}, "mean_basin_volumes_Å3": {"Cu": 9.8, "Zn": 9.2, "W": 8.4, "O": 11.5}}, "ground_state": {"method": "r²SCAN+U", "program": "our DFT code", "energy_above_hull_meV_per_atom": 95, "magnetic_order": "antiferromagnetic"}, "notes_on_the_results": {"notes": ["The remaining notes are on the crystal's structure and ground state.", "Another structure of this formula, one from the Materials Project in space group P1, lies 17 meV per atom below the crystal."]}, "run_times": {"this_property": ["Our DFT code, r²SCAN+U single point with Bader charges (40 atoms, 96 k-points, spin-polarised): 1.7 min on 16 vCPUs (Intel Xeon)."]}}